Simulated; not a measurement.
{"formula": "YCo4B", "space_group": "P6/mmm", "property": "surface energy and work function", "of": {"face": "(1 0 -1 1)", "terminations": ["Co, with Co at 0.15 Å and 2 Co at 0.42 Å beneath it as cut", "Y, with Co at 0.63 Å beneath it as cut"]}, "method": {"name": "r²SCAN on a slab", "program": "dft", "known_error": "In our r²SCAN tests on four faces of Fe and Ni, work functions were 0.25 to 1.0 eV too low, and Fe's mean surface energy matched measurement; other magnets' are untested."}, "notes": ["The slab was started in the crystal's magnetic order, and no other was tried at the face.", "The surface stress is rough: in our test on one face of a metal, it went from 0.8 to 1.9 N/m with the mesh and the thickness.", "The moments are sizes, for each element's outermost atoms, however deep those lie. Each is within a sphere whose radius is about 0.4 of its atom's shortest bond, so a change in that bond at the face changes the value by that alone.", "The cut breaks 29.9 Y–Co (2.88 to 3.18 Å), 24.9 Co–Co (2.40 to 2.92 Å), 7.5 Y–B (2.85 to 2.92 Å), 5.0 Co–B (2.04 Å) and 2.5 Y–Y (3.38 Å) bonds per nm², for the two new faces together.", "The slab's two sides differ, so its energy and stress are their means, and any pair of numbers is in the order of the terminations.", "The slab is bare and stoichiometric. A learned potential (PET-OMat) chose its cut and starting positions, from which r²SCAN relaxed it, with its middle held. A reconstruction may have been missed, and no other thickness was tried.", "The remaining notes are on the crystal's structure and ground state.", "r²SCAN puts the magnetic metals Cr, Fe and Co too low in energy beside many of their compounds, so one that has been made can seem unstable, most of all where that element is among its competing phases.", "r²SCAN can give a metal moments that are too large, or that the real one lacks, and can choose the wrong order."], "caution": "The crystal's structure or ground state is in some doubt; see the notes after the results.", "values": {"mean_surface_energy_J_per_m2": 2.19, "work_function_eV": [4.58, 3.18], "mean_tensile_surface_stress_averaged_over_directions_N_per_m": 0.9, "outer_atoms_move_out_from_slab_middle_A": [{"Co": -0.17}, {"Y": -0.04}], "moment_within_spheres_of_topmost_atoms_μB": [{"Co": 1.89}, {"Co": 1.91}], "their_moment_within_spheres_in_the_crystal_μB": [{"Co": 1.92}, {"Co": 1.92}]}, "structure": {"cell": {"a": 5.023, "c": 6.759}, "sites": [["Y", "1a", 0, 0, 0], ["Y", "1b", 0, 0, 0.5], ["Co", "2c", "1/3", "2/3", 0], ["Co", "6i", 0.5, 0, 0.2859], ["B", "2d", "1/3", "2/3", 0.5]], "relaxed_in": "r²SCAN", "starting_structure": "a measured one from the Crystallography Open Database", "slab": {"atoms": 36, "thickness_A": 11.0, "surface_cell": {"a": 4.99, "b": 8.4, "gamma": 106.5}}}, "ground_state": {"method": "r²SCAN", "program": "dft", "energy_above_hull_meV_per_atom": 57, "magnetic_order": "ferromagnetic", "kind_of_order_is_decided_in_this_method": false}, "notes_on_the_results": {"notes": ["Another cut of this face gives 2.18 J/m².", "The remaining notes are on the crystal's structure and ground state.", "The magnetic order is undecided, since no other order was obtained on this structure.", "A distortion to a lower symmetry strains the crystal by up to 1.4% and shifts atoms by up to 0.03 Å, which is averaged out in the structure that is given."]}, "run_times": {"this_property": ["The learned potential PET-OMat, first guess at the structure, which DFT may not use (12 atoms): 12 s on 4 vCPUs (AMD EPYC).", "The learned potential PET-OMat, screening and relaxations of candidate slabs, 3 runs (at most 96 atoms): from 70 s (1 face) to 3.8 min (12 faces) on 16 vCPUs, summing to 6.3 min.", "r²SCAN relaxation in a fixed cell, 4 runs (spin-polarised, cell with vacuum): from 75 s (24 atoms, 64 k-points, 5 steps) to 7.1 min (72 atoms, 24 k-points, 5 steps) on 16 vCPUs (AMD EPYC), summing to 18 min.", "r²SCAN single point, 8 runs (spin-polarised): from 33 s (12 atoms, 1,210 k-points) to 8.8 min (72 atoms, 44 k-points, cell with vacuum) on 16 vCPUs (AMD EPYC), summing to 21 min.", "Together these used 12 vCPU-hours.", "These runs were for 4 cuts of its faces together."]}}